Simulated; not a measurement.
{"series": "Capture at the levels of O_N–v_Al in wurtzite AlN", "what_changes": "the charge", "about": "These values are gathered from the members' own records, and the series may have further members that aren't given here. A pair of members is compared in the methods that have both. The methods disagree on it if two put it in opposite orders, each by more than any stated margin, and it's otherwise too close to tell if one is within that margin. Signs are counted likewise. A percentage is null where the mean size is within the margin. Agreement between methods doesn't show that they're right.", "quantities": [{"quantity": "the level above the valence band, in eV", "methods_and_checks": ["DFT, in supercells of 120 to 224 sites, with the screened hybrid HSE06, r²SCAN with 1/ε∞ of exact exchange (DD-r²SCAN), the middle-range hybrid HISS and plain r²SCAN. Each has its own band edges and its own curves, along the line between the two charges' minima. A small v is a vacancy. HSE06's levels passed their lab check, missing 55 measured ones, mostly in Si, Ge and GaN, by 0.13 eV on average (10% of the gap), while HISS's and r²SCAN's failed it. HSE06's differences within a host missed by 0.14 eV, nearly their own mean size, its only three in oxides were about 0.4 eV too shallow, and no gate oxide or silicon nitride was checked."], "members": [{"member": "(+1/0)", "note": "Its own record has further notes.", "HSE06": 1.18, "DD-r²SCAN": 1.78, "HISS": 1.76, "r²SCAN": 0.52}, {"member": "(0/-1)", "note": "Its own record has further notes.", "HSE06": 1.94, "DD-r²SCAN": 2.49, "HISS": 2.43, "r²SCAN": 1.49}, {"member": "(-1/-2)", "note": "Its own record has further notes.", "HSE06": 2.41, "DD-r²SCAN": 2.97, "HISS": 2.92, "r²SCAN": 1.93}], "agreement": {"margin": 0.03, "all methods": {"on_each_member's_sign": {"agree": 3, "disagree": 0}, "on_each_pair's_order": {"agree": 3, "disagree": 0}}, "DD-r²SCAN against HSE06": {"on_each_member's_sign": {"agree": 3, "disagree": 0}, "on_each_pair's_order": {"agree": 3, "disagree": 0}, "mean_difference": 0.57, "mean_absolute_difference_as_percent_of_the_mean_size": 30.9, "mean_absolute_difference_in_changes_between_members_as_percent_of_their_mean_size": 4.1}, "HISS against HSE06": {"on_each_member's_sign": {"agree": 3, "disagree": 0}, "on_each_pair's_order": {"agree": 3, "disagree": 0}, "mean_difference": 0.527, "mean_absolute_difference_as_percent_of_the_mean_size": 28.6, "mean_absolute_difference_in_changes_between_members_as_percent_of_their_mean_size": 7.3}, "r²SCAN against HSE06": {"on_each_member's_sign": {"agree": 3, "disagree": 0}, "on_each_pair's_order": {"agree": 3, "disagree": 0}, "mean_difference": -0.53, "mean_absolute_difference_as_percent_of_the_mean_size": 28.8, "mean_absolute_difference_in_changes_between_members_as_percent_of_their_mean_size": 17.1}}}, {"quantity": "the mean of the two charges' relaxation energies, in eV", "methods_and_checks": ["DFT, in supercells of 120 to 224 sites, with the screened hybrid HSE06, r²SCAN with 1/ε∞ of exact exchange (DD-r²SCAN), the middle-range hybrid HISS and plain r²SCAN. Each has its own band edges and its own curves, along the line between the two charges' minima. A small v is a vacancy. These missed their lab check: 20 in HSE06, mostly in GaN, were too large by 0.17 eV on average (53% of their mean), as an offset and not a factor, though changes within a host were good to 28%."], "members": [{"member": "(+1/0)", "note": "Its own record has further notes. In HSE06, DD-r²SCAN and HISS O_N–v_Al(0) changes its electronic state on the way to the conduction band, probably as its remaining hole hops to the carrier's atom.", "HSE06": 0.58, "DD-r²SCAN": 0.71, "HISS": 0.8, "r²SCAN": 0.45}, {"member": "(0/-1)", "note": "Its own record has further notes.", "HSE06": 0.63, "DD-r²SCAN": 0.78, "HISS": 0.88, "r²SCAN": 0.51}, {"member": "(-1/-2)", "note": "Its own record has further notes.", "HSE06": 0.75, "DD-r²SCAN": 0.85, "HISS": 0.91, "r²SCAN": 0.57}], "agreement": {"margin": 0.03, "all methods": {"on_each_member's_sign": {"agree": 3, "disagree": 0}, "on_each_pair's_order": {"disagree": 0}}, "DD-r²SCAN against HSE06": {"on_each_member's_sign": {"agree": 3, "disagree": 0}, "on_each_pair's_order": {"agree": 3, "disagree": 0}, "mean_difference": 0.127, "mean_absolute_difference_as_percent_of_the_mean_size": 19.4, "mean_absolute_difference_in_changes_between_members_as_percent_of_their_mean_size": 29.4}, "HISS against HSE06": {"on_each_member's_sign": {"agree": 3, "disagree": 0}, "on_each_pair's_order": {"disagree": 0}, "mean_difference": 0.21, "mean_absolute_difference_as_percent_of_the_mean_size": 32.1, "mean_absolute_difference_in_changes_between_members_as_percent_of_their_mean_size": 52.9}, "r²SCAN against HSE06": {"on_each_member's_sign": {"agree": 3, "disagree": 0}, "on_each_pair's_order": {"agree": 3, "disagree": 0}, "mean_difference": -0.143, "mean_absolute_difference_as_percent_of_the_mean_size": 21.9, "mean_absolute_difference_in_changes_between_members_as_percent_of_their_mean_size": 35.3}}}, {"quantity": "the classical barrier to capturing a hole, in eV, where the level is in the gap and the curves give one under 2.5", "methods_and_checks": ["DFT, in supercells of 120 to 224 sites, with the screened hybrid HSE06, r²SCAN with 1/ε∞ of exact exchange (DD-r²SCAN), the middle-range hybrid HISS and plain r²SCAN. Each has its own band edges and its own curves, along the line between the two charges' minima. A small v is a vacancy. These missed their lab check: half of 16 in HSE06 were 0.12 to 2.3 eV where the measured activation energy is under 0.09, so a high one doesn't show that the real capture is slow."], "members": [{"member": "(+1/0)", "note": "Its own record has further notes. DD-r²SCAN's rests on an extended curve.", "r²SCAN": 0.0}, {"member": "(0/-1)", "note": "Its own record has further notes. HISS's rests on an extended curve."}, {"member": "(-1/-2)", "note": "Its own record has further notes. HSE06's is 1.0 to 2.0, by where the extension begins. DD-r²SCAN's, HISS's and r²SCAN's rest on an extended curve. In HSE06 the range of the hole's barrier includes an extension from a point at which two orbitals seem to mix, which tends to be too high."}]}]}